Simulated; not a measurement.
{"series": "surface segregation, as the face changes (dopant: Si; crystal: Ge; cover: none)", "what_changes": "the face", "about": "These values are gathered from the members' own records, and the series may have further members that aren't given here. A pair of members is compared in the methods that have both. The methods disagree on it if two put it in opposite orders, each by more than any stated margin, and it's otherwise too close to tell if one is within that margin. Signs are counted likewise. A percentage is null where the mean size is within the margin. Agreement between methods doesn't show that they're right.", "quantities": [{"quantity": "the segregation energy from a deep layer to the lowest site in the outermost layer of the atoms that it replaces, with any cover left in place, in eV", "methods_and_checks": ["Plane-wave PAW DFT on slabs in the DFT code, with no zero-point terms. The structures were relaxed with r²SCAN+rVV10, and any other method is a single point on those. This sort of step missed our check against measurements. Against 6 measured segregation enthalpies on Si(001) and Ge(001), r²SCAN+rVV10 was off by 0.29 eV on average (53% of their mean size), and too low in 4. On the same structures the error was 0.30 eV (53%) in HSE06-D3(BJ), 0.26 eV (47%) in rev-vdW-DF2, 0.28 eV (51%) in RPBE. Of 9 differences over 0.3 eV between those cases, r²SCAN+rVV10 had the right sign in 8, and was off by 0.39 eV (72%) on average. The references are all one laboratory's, from growth that may not have reached equilibrium, and no compound was checked. RPBE has no dispersion term, so can put a state that dispersion binds, as it does a large adsorbed molecule, far too high. The methods' agreement is therefore also counted without it. "], "members": [{"member": "(001)-2×1, in a cell of four dimers", "r²SCAN+rVV10": 0.23, "HSE06-D3(BJ)": 0.22, "rev-vdW-DF2": 0.25, "RPBE": 0.26}, {"member": "(111)-2×2 with adatoms", "r²SCAN+rVV10": 0.37, "HSE06-D3(BJ)": 0.4, "rev-vdW-DF2": 0.44, "RPBE": 0.45}], "agreement": {"margin": 0.03, "all methods but RPBE": {"on_each_member's_sign": {"agree": 2, "disagree": 0}, "on_each_pair's_order": {"agree": 1, "disagree": 0}}, "all methods": {"on_each_member's_sign": {"agree": 2, "disagree": 0}, "on_each_pair's_order": {"agree": 1, "disagree": 0}}, "HSE06-D3(BJ) against r²SCAN+rVV10": {"on_each_member's_sign": {"agree": 2, "disagree": 0}, "on_each_pair's_order": {"agree": 1, "disagree": 0}, "mean_difference": 0.01, "mean_absolute_difference_as_percent_of_the_mean_size": 6.7, "mean_absolute_difference_in_changes_between_members_as_percent_of_their_mean_size": 28.6}, "rev-vdW-DF2 against r²SCAN+rVV10": {"on_each_member's_sign": {"agree": 2, "disagree": 0}, "on_each_pair's_order": {"agree": 1, "disagree": 0}, "mean_difference": 0.045, "mean_absolute_difference_as_percent_of_the_mean_size": 15.0, "mean_absolute_difference_in_changes_between_members_as_percent_of_their_mean_size": 35.7}, "RPBE against r²SCAN+rVV10": {"on_each_member's_sign": {"agree": 2, "disagree": 0}, "on_each_pair's_order": {"agree": 1, "disagree": 0}, "mean_difference": 0.055, "mean_absolute_difference_as_percent_of_the_mean_size": 18.3, "mean_absolute_difference_in_changes_between_members_as_percent_of_their_mean_size": 35.7}}}, {"quantity": "the segregation energy from a deep layer to the lowest site in the second outermost layer of the atoms that it replaces, with any cover left in place, in eV", "methods_and_checks": ["Plane-wave PAW DFT on slabs in the DFT code, with no zero-point terms. The structures were relaxed with r²SCAN+rVV10, and any other method is a single point on those. This sort of step missed our check against measurements. Against 6 measured segregation enthalpies on Si(001) and Ge(001), r²SCAN+rVV10 was off by 0.29 eV on average (53% of their mean size), and too low in 4. On the same structures the error was 0.30 eV (53%) in HSE06-D3(BJ), 0.26 eV (47%) in rev-vdW-DF2, 0.28 eV (51%) in RPBE. Of 9 differences over 0.3 eV between those cases, r²SCAN+rVV10 had the right sign in 8, and was off by 0.39 eV (72%) on average. The references are all one laboratory's, from growth that may not have reached equilibrium, and no compound was checked. RPBE has no dispersion term, so can put a state that dispersion binds, as it does a large adsorbed molecule, far too high. The methods' agreement is therefore also counted without it. "], "members": [{"member": "(001)-2×1, in a cell of four dimers", "r²SCAN+rVV10": 0.05, "HSE06-D3(BJ)": 0.06, "rev-vdW-DF2": 0.07, "RPBE": 0.06}, {"member": "(111)-2×2 with adatoms", "r²SCAN+rVV10": 0.16, "HSE06-D3(BJ)": 0.17, "rev-vdW-DF2": 0.18, "RPBE": 0.17}], "agreement": {"margin": 0.03, "all methods but RPBE": {"on_each_member's_sign": {"agree": 2, "disagree": 0}, "on_each_pair's_order": {"agree": 1, "disagree": 0}}, "all methods": {"on_each_member's_sign": {"agree": 2, "disagree": 0}, "on_each_pair's_order": {"agree": 1, "disagree": 0}}, "HSE06-D3(BJ) against r²SCAN+rVV10": {"on_each_member's_sign": {"agree": 2, "disagree": 0}, "on_each_pair's_order": {"agree": 1, "disagree": 0}, "mean_difference": 0.01, "mean_absolute_difference_as_percent_of_the_mean_size": 9.5, "mean_absolute_difference_in_changes_between_members_as_percent_of_their_mean_size": 0.0}, "rev-vdW-DF2 against r²SCAN+rVV10": {"on_each_member's_sign": {"agree": 2, "disagree": 0}, "on_each_pair's_order": {"agree": 1, "disagree": 0}, "mean_difference": 0.02, "mean_absolute_difference_as_percent_of_the_mean_size": 19.0, "mean_absolute_difference_in_changes_between_members_as_percent_of_their_mean_size": 0.0}, "RPBE against r²SCAN+rVV10": {"on_each_member's_sign": {"agree": 2, "disagree": 0}, "on_each_pair's_order": {"agree": 1, "disagree": 0}, "mean_difference": 0.01, "mean_absolute_difference_as_percent_of_the_mean_size": 9.5, "mean_absolute_difference_in_changes_between_members_as_percent_of_their_mean_size": 0.0}}}]}